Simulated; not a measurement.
{"formula": "LaAlSi", "space_group": "I-4m2", "property": "orbital make-up of the electronic states", "method": {"name": "r²SCAN, with Löwdin's projections of the states", "program": "our DFT code", "known_error": "In our tests on 61 crystals, our DFT code and VASP agreed within 0.05 eV on a centre and 1 point on a share nine times in ten, but another choice of orbitals often changes a share by 10 to 60% of itself, and typically moves a centre by 0.1 eV, or by 0.3 for an early metal's d and 0.7 for a metal's p."}, "notes": ["Our DFT code projects the states on free atoms' orbitals, made orthogonal by Löwdin's method, and our own script averages over energy, so counts and shares are approximate.", "A shell's centre is the mean energy of the middle 80% of its filled states, over all its element's atoms, and its marks are the means around their 10% and 90% points. Its count includes its share of the bonds, so a formally empty shell has one too.", "Energies are from the Fermi level, and states are counted down to −12 eV, or −17 for La 5d, Al 3p and Si 3p. A shell may have gaps between its marks, so its centre is a mean and needn't be a level. Weight in a distant band can pull a mark far out, and the centre too.", "Densities of states are of both spins, and are converged to about 5%, except beside narrow peaks and in dips. Those at the Fermi level are averaged over about 0.1 eV, so beside a steep edge they take in its tail.", "The rest of the states lies in shells that aren't named, such as most elements' outer s, or in no orbital, as between the atoms. Most metals' empty p shells aren't projected on, so their neighbours' counts and shares take in part of that weight.", "The d shell of La is wide enough to take in part of the neighbours' states, so its weight in the filled states and at the Fermi level can be too high.", "The f shell of La is empty in the free atom, so its count is mixed in from other states, and its weight in the filled states and at the Fermi level depends much on the projection."], "caution": "The crystal's structure or ground state is in some doubt; see the notes after the results.", "values": {"filled_shells": {"La 5d": {"electrons_per_atom": 2.3, "centre_eV": -2.13, "lower_mark_eV": -6.8, "upper_mark_eV": -0.4}, "La 4f": {"electrons_per_atom": 0.1, "centre_eV": -1.92, "lower_mark_eV": -5.4, "upper_mark_eV": -0.3}, "Al 3p": {"electrons_per_atom": 2.1, "centre_eV": -2.86, "lower_mark_eV": -7.6, "upper_mark_eV": -0.8}, "Si 3p": {"electrons_per_atom": 2.9, "centre_eV": -3.21, "lower_mark_eV": -6.6, "upper_mark_eV": -1.4}}, "states_at_the_fermi_level_per_eV_per_atom": 0.17, "mean_states_per_eV_per_atom_in_ranges_from_the_fermi_level": {"−1.5 to 0 eV": 0.51, "−0.3 to 0 eV": 0.26, "0 to 0.3 eV": 0.22, "0 to 1.5 eV": 0.59}, "shares_at_the_fermi_level_percent": {"La 5d": 53, "Al 3p": 16, "Si 3p": 15, "La 4f": 8, "the rest": 8}, "states_at_the_fermi_level_per_eV_per_atom_of_its_element": {"La 5d": 0.28, "La 4f": 0.04, "Al 3p": 0.083, "Si 3p": 0.079}}, "structure": {"cell": {"a": 4.335, "c": 14.707}, "sites": [["La", "2a", 0, 0, 0], ["La", "2c", 0, 0.5, 0.25], ["Al", "4e", 0, 0, 0.4142], ["Si", "4f", 0, 0.5, 0.6696]], "relaxed_in": "r²SCAN", "starting_structure": "a calculated one from the Alexandria database"}, "ground_state": {"method": "r²SCAN", "program": "our DFT code", "energy_above_hull_meV_per_atom": 34, "magnetic_order": "none"}, "notes_on_the_results": {"notes": ["Within 1.5 eV of the Fermi level the density of states, per eV and atom and averaged over about 0.1 eV, is highest (1.11) at +1.45 eV. Within 1.5 eV of the Fermi level it is lowest (0.13) at +0.05 eV.", "The remaining notes are on the crystal's structure and ground state.", "The crystal lies 34 meV per atom above another structure of this formula, one from the Materials Project in space group I4_1md."]}, "run_times": {"this_property": ["Our DFT code, r²SCAN single point with density of states (6 atoms, 9×9×9 k-mesh, 16×16×16 k-mesh for the density of states): 35 s on 16 vCPUs (Intel Xeon)."]}}